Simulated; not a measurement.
{"formula": "CuAlS2", "space_group": "P-4m2", "property": "orbital make-up of the electronic states", "method": {"name": "r²SCAN, with Löwdin's projections of the states", "program": "our DFT code", "known_error": "In our tests on 61 crystals, our DFT code and VASP agreed within 0.05 eV on a centre and 1 point on a share nine times in ten, but another choice of orbitals often changes a share by 10 to 60% of itself, and typically moves a centre by 0.1 eV, or by 0.3 for an early metal's d and 0.7 for a metal's p."}, "notes": ["Our DFT code projects the states on free atoms' orbitals, made orthogonal by Löwdin's method, and our own script averages over energy, so counts and shares are approximate.", "A shell's centre is the mean energy of the middle 80% of its filled states, over all its element's atoms, and its marks are the means around their 10% and 90% points. Its count includes its share of the bonds, so a formally empty shell has one too.", "Energies are from the valence-band top, and states are counted down to −12 eV, or −17 for Al 3p and S 3p. A shell may have gaps between its marks, so its centre is a mean and needn't be a level. Weight in a distant band can pull a mark far out, and the centre too.", "The shares of the highest filled and the lowest empty state are means over any states that are degenerate with them. Those within 0.3 eV can differ, since a flatter band nearby can outweigh that state.", "The remaining notes are on the crystal's structure and ground state.", "r²SCAN puts Cu's and Ag's filled d levels too high, so such a compound's gap is typically 0.6 to 1.1 eV too narrow, and can close."], "caution": "Some of these results are doubtful; see the notes after them.", "structure": {"cell": {"a": 3.709, "c": 5.326}, "sites": [["Cu", "1a", 0, 0, 0], ["Al", "1c", 0.5, 0.5, 0.5], ["S", "2g", 0, 0.5, 0.2529]], "relaxed_in": "r²SCAN", "starting_structure": "a calculated one from the Open Quantum Materials Database"}, "values": {"filled_shells": {"Cu 3d": {"electrons_per_atom": 9.8, "centre_eV": -1.72, "lower_mark_eV": -4.0, "upper_mark_eV": -0.6}, "Al 3p": {"electrons_per_atom": 1.6, "centre_eV": null, "lower_mark_eV": null, "upper_mark_eV": -2.6}, "S 3p": {"electrons_per_atom": 4.8, "centre_eV": -4.39, "lower_mark_eV": -6.5, "upper_mark_eV": -1.5}}, "shares_within_0.3_eV_of_the_valence_band_top_percent": {"Cu 3d": 56, "S 3p": 40, "Al 3p": 2, "the rest": 2}, "shares_within_0.3_eV_of_the_conduction_band_bottom_percent": {"Al 3p": 29, "S 3p": 7, "Cu 3d": 3, "the rest": 61}, "shares_of_the_highest_filled_state_percent": {"Cu 3d": 53, "S 3p": 45, "the rest": 2}, "shares_of_the_lowest_empty_state_percent": {"S 3p": 5, "Cu 3d": 1, "the rest": 93}}, "ground_state": {"method": "r²SCAN", "program": "our DFT code", "energy_above_hull_meV_per_atom": 13, "magnetic_order": "none"}, "notes_on_the_results": {"notes": ["Part of Al 3p lies far down, among the s bands, which pull its lower mark down to −14.3 eV, and can pull its centre too, which comes out at −7.68 eV, so neither is given as a value.", "The rest of the states lies in shells that aren't named, such as most elements' outer s, or in no orbital, as between the atoms. At the conduction-band bottom it is so large that the named shells are a poor description. Most metals' empty p shells aren't projected on, so their neighbours' counts and shares take in part of that weight.", "The remaining notes are on the crystal's structure and ground state.", "The crystal lies 13 meV per atom above another structure of this formula, a measured one (COD 9009930) in space group I-42d."]}, "run_times": {"this_property": ["Our DFT code, r²SCAN single point with density of states (4 atoms, 245 k-points, 2,475-point k-mesh for the density of states): 7 s on 4 vCPUs (AMD EPYC)."]}}